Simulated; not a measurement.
{"formula": "BaSn2O3", "space_group": "C2/c", "property": "orbital make-up of the electronic states", "method": {"name": "r²SCAN, with Löwdin's projections of the states", "program": "our DFT code", "known_error": "In our tests on 61 crystals, our DFT code and VASP agreed within 0.05 eV on a centre and 1 point on a share nine times in ten, but another choice of orbitals often changes a share by 10 to 60% of itself, and typically moves a centre by 0.1 eV, or by 0.3 for an early metal's d and 0.7 for a metal's p."}, "notes": ["Our DFT code projects the states on free atoms' orbitals, made orthogonal by Löwdin's method, and our own script averages over energy, so counts and shares are approximate.", "A shell's centre is the mean energy of the middle 80% of its filled states, over all its element's atoms, and its marks are the means around their 10% and 90% points. Its count includes its share of the bonds, so a formally empty shell has one too.", "What a shell has below the lowest energy that is counted, as in the 2s bands of N, O and F, is left out, so its count can be short.", "Energies are from the valence-band top, and states are counted down to −12 eV, or −17 for Ba 5p and Sn 5s. A shell may have gaps between its marks, so its centre is a mean and needn't be a level. Weight in a distant band can pull a mark far out, and the centre too.", "The shares of the highest filled and the lowest empty state are means over any states that are degenerate with them. Those within 0.3 eV can differ, since a flatter band nearby can outweigh that state.", "The rest of the states lies in shells that aren't named, such as most elements' outer s, or in no orbital, as between the atoms. Most metals' empty p shells aren't projected on, so their neighbours' counts and shares take in part of that weight.", "The empty d shell of Ba is projected on for the shares, and not for the counts.", "The d shell of Ba is wide enough to take in part of the neighbours' states, so its weight in the filled states can be too high.", "These states are calculated without spin–orbit coupling, which would split Ba 5p and Sn 5p.", "The remaining notes are on the crystal's structure and ground state.", "The gap in r²SCAN is typically 20 to 30% too narrow, by our tests."], "values": {"filled_shells": {"Ba 5p": {"electrons_per_atom": 5.9, "centre_eV": -12.35, "lower_mark_eV": -12.5, "upper_mark_eV": -11.7}, "Sn 5s": {"electrons_per_atom": 1.4, "centre_eV": -5.21, "lower_mark_eV": -8.1, "upper_mark_eV": -1.0}, "Sn 5p": {"electrons_per_atom": 1.4, "centre_eV": -3.28, "lower_mark_eV": -5.4, "upper_mark_eV": -0.8}, "O 2p": {"electrons_per_atom": 5.1, "centre_eV": -3.47, "lower_mark_eV": -6.2, "upper_mark_eV": -2.1}}, "shares_within_0.3_eV_of_the_valence_band_top_percent": {"Sn 5p": 33, "Sn 5s": 30, "O 2p": 28, "Ba 5d": 6, "the rest": 3}, "shares_within_0.3_eV_of_the_conduction_band_bottom_percent": {"Sn 5p": 70, "O 2p": 10, "Ba 5d": 6, "Sn 5s": 1, "the rest": 13}, "shares_of_the_highest_filled_state_percent": {"Sn 5s": 34, "Sn 5p": 32, "O 2p": 25, "Ba 5d": 6, "the rest": 2}, "shares_of_the_lowest_empty_state_percent": {"Sn 5p": 70, "O 2p": 10, "Ba 5d": 7, "the rest": 13}}, "structure": {"cell": {"a": 5.691, "b": 10.82, "c": 8.151, "beta": 90.76}, "sites": [["Ba", "4e", 0, 0.0126, 0.25], ["Sn", "8f", 0.0064, 0.3239, 0.5066], ["O", "4e", 0, 0.6282, 0.25], ["O", "8f", 0.1342, 0.1419, 0.5191]], "relaxed_in": "r²SCAN", "starting_structure": "a calculated one from the Open Quantum Materials Database"}, "ground_state": {"method": "r²SCAN", "program": "our DFT code", "energy_above_hull_meV_per_atom": 83, "magnetic_order": "none"}, "notes_on_the_results": {"notes": ["The highest energy at which Ba 5p holds most of the states is −12.18 eV, and the next band begins 3.65 eV above that."]}, "run_times": {"this_property": ["Our DFT code, r²SCAN single point with density of states, 2 runs (12 atoms, 75 k-points, 847-point k-mesh for the density of states): 14 to 19 s each on 16 vCPUs (AMD EPYC).", "Of these, the runs added for the analysis of the shells used 3.7 vCPU-minutes.", "Of these, the runs added for the analysis of the band edges used 5.1 vCPU-minutes."]}}